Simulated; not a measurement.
{"formula": "KAgAmTe3", "space_group": "Cmcm", "property": "orbital make-up of the electronic states", "method": {"name": "r²SCAN+rVV10, with Löwdin's projections of the states", "program": "our DFT code", "known_error": "In our tests on 61 crystals, our DFT code and VASP agreed within 0.05 eV on a centre and 1 point on a share nine times in ten, but another choice of orbitals often changes a share by 10 to 60% of itself, and typically moves a centre by 0.1 eV, or by 0.3 for an early metal's d and 0.7 for a metal's p."}, "notes": ["Our DFT code projects the states on free atoms' orbitals, made orthogonal by Löwdin's method, and our own script averages over energy, so counts and shares are approximate.", "A shell's centre is the mean energy of the middle 80% of its filled states, over all its element's atoms, and its marks are the means around their 10% and 90% points. Its count includes its share of the bonds, so a formally empty shell has one too.", "Energies are from the Fermi level, and states are counted down to −12 eV, or −17 for K 3p, Am 6d, Te 5s and Te 5p. A shell may have gaps between its marks, so its centre is a mean and needn't be a level. Weight in a distant band can pull a mark far out, and the centre too.", "In reality the 5f states of Am are much changed by spin–orbit coupling and by correlation, which are left out, so their figures are only a rough guide.", "Densities of states are of both spins, and are converged to about 5%, except beside narrow peaks and in dips. Those at the Fermi level are averaged over about 0.1 eV, so beside a steep edge they take in its tail.", "The empty d shell of K isn't projected on, though those of Ca, Sr and Ba are. So the other atoms' figures take in part of that weight, and can read up to about a fifth higher than they would beside one of those three.", "The rest of the states lies in shells that aren't named, such as most elements' outer s, or in no orbital, as between the atoms. Most metals' empty p shells aren't projected on, so their neighbours' counts and shares take in part of that weight.", "The d shell of Am is wide enough to take in part of the neighbours' states, so its weight in the filled states and at the Fermi level can be too high.", "These states are calculated without spin–orbit coupling, which would split Te 5p.", "The remaining notes are on the crystal's structure and ground state.", "Nearly all the compounds of Am from which the hull is built are copies of like elements' compounds, so a missing competing phase is likelier than usual.", "A partly filled 5f shell has several states in r²SCAN, and a calculation can end in one that is up to 0.1 eV per atom above the lowest, with another gap and another ranking of the magnetic orders. In our tests, r²SCAN's volumes for metals with moments on americium ran from 4 to 15% too large. In our tests against measurement, r²SCAN bound trivalent americium too weakly, by about 0.8 eV for each Am atom, and tetravalent by 0.4. So it can make americium divalent where it really isn't.", "The ground state's moments on americium are the spins alone, without the orbital moments that spin–orbit coupling brings. In trivalent americium, the usual kind, the orbital moment cancels the spin, so americium may really have no moment.", "DFT can miss strong correlation in the 5f bands of americium, so the real states at the Fermi level may be quite different.", "r²SCAN+rVV10 can give a metal moments that are too large, or that the real one lacks, and can choose the wrong order."], "values": {"filled_shells": {"K 3p": {"electrons_per_atom": 6.0, "centre_eV": -13.83, "lower_mark_eV": -13.9, "upper_mark_eV": -13.8}, "Ag 4d": {"electrons_per_atom": 9.8, "centre_eV": -4.18, "lower_mark_eV": -4.5, "upper_mark_eV": -2.6}, "Am 6d": {"electrons_per_atom": 2.3, "centre_eV": null, "lower_mark_eV": null, "upper_mark_eV": -0.9}, "Am 5f": {"electrons_per_atom": 6.5, "centre_eV": -0.86, "lower_mark_eV": -1.4, "upper_mark_eV": -0.5}, "Te 5s": {"electrons_per_atom": 1.7, "centre_eV": -10.39, "lower_mark_eV": -10.9, "upper_mark_eV": -8.3}, "Te 5p": {"electrons_per_atom": 4.5, "centre_eV": -1.77, "lower_mark_eV": -3.8, "upper_mark_eV": -0.5}}, "states_at_the_fermi_level_per_eV_per_atom": 0.51, "mean_states_per_eV_per_atom_in_ranges_from_the_fermi_level": {"−1.5 to 0 eV": 1.49, "−0.3 to 0 eV": 0.53, "0 to 0.3 eV": 0.58, "0 to 1.5 eV": 0.22}, "shares_at_the_fermi_level_percent": {"Te 5p": 54, "Am 5f": 34, "Ag 4d": 5, "Am 6d": 4, "Te 5s": 1, "the rest": 2}, "states_at_the_fermi_level_per_eV_per_atom_of_its_element": {"Ag 4d": 0.15, "Am 6d": 0.11, "Am 5f": 1.04, "Te 5s": 0.006, "Te 5p": 0.55}}, "structure": {"cell": {"a": 4.471, "b": 15.235, "c": 11.472}, "sites": [["K", "4c", 0, 0.2462, 0.25], ["Ag", "4c", 0, 0.5366, 0.25], ["Am", "4a", 0, 0, 0], ["Te", "4c", 0, 0.9244, 0.25], ["Te", "8f", 0, 0.3634, 0.5499]], "relaxed_in": "r²SCAN+rVV10", "starting_structure": "a guess, made by putting other elements into a structure that a learned potential had relaxed, and scaling its cell"}, "ground_state": {"method": "r²SCAN+rVV10", "program": "our DFT code", "energy_above_hull_meV_per_atom": 54, "magnetic_order": "antiferromagnetic"}, "notes_on_the_results": {"notes": ["Part of Am 6d lies far down, among the s bands, which pull its lower mark down to −10.4 eV, and can pull its centre too, which comes out at −3.40 eV, so neither is given as a value.", "Within 1.5 eV of the Fermi level the density of states, per eV and atom and averaged over about 0.1 eV, is highest (2.86) at −0.70 eV. It stays above half of that from −1.58 to −0.48 eV, which reaches beyond those 1.5 eV. Within 1.5 eV of the Fermi level it is lowest (0.000) at the upper end of that range."]}, "run_times": {"this_property": ["Our DFT code, r²SCAN+rVV10 single point with density of states (24 atoms, 72 k-points, 450-point k-mesh for the density of states, spin-polarised): 17 min on 16 vCPUs (Intel Xeon)."]}}